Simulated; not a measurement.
{"material": "amorphous Al₀.₆Hf₀.₄O₁.₄₆N₀.₁₆ on 4H-SiC", "family": "amorphous insulators on GaN and silicon carbide", "design": {"channel": "4H-SiC", "host": "Al", "guest": "Hf", "share": 0.4, "nitrogen": 0.1}, "what": "one periodic stack of amorphous Al₀.₆Hf₀.₄O₁.₄₆N₀.₁₆ and 4H-SiC(0001), with two interfaces", "formula": "Al24Hf16C120H24N8O68Si120", "method": "Quenched from the melt with the learned potential PET-MAD, and partly relaxed in r²SCAN with the channel's inner planes held. The barriers use this stack's line-up, HSE06 edges for the channel, and dielectric-dependent PBE0 edges for the vibrating glass. The channel is two mirrored halves, whose backs are capped with hydrogen and face each other across a gap.", "check_against_measurements": {"summary": "Barriers for holes were compared with 18 photoemission values from three groups, mostly of simple oxides on GaN. A change of insulator within one group's values was 0.63 eV off, against 1.03 eV for predicting no change, but among the metal oxides alone it was hardly better than predicting no change. Barriers for electrons failed the same check (1.6 eV off, no better than no change), and oxynitrides, the interface's own dipole and the other properties are unchecked.", "properties": {"barrier for holes": {"bar": "missed, with an error in a change of 0.63 eV, where 0.5 was allowed and predicting no change gives 1.03", "least_change_taken_as_resolved": "0.65 eV"}}, "failed": {"barrier for electrons": "an error in a change of 1.63 eV, against a bar of 0.50 and 1.60 for predicting no change"}}, "known_limit": "Against 12 measured cases on GaN and SiC, ten of this method's conduction edges were within about 0.8 eV, as often high as low. MgO's was about 3 eV too low, and that of an oxide of Al and Ti 1.5 eV too high. So a change in the barrier for electrons between insulators was no better than predicting none.", "caveats": ["By our own rule, a cell is partly crystallised if its cations' strongest Bragg peak is over half a perfect crystal's. Glassy ones have 0.15 to 0.4 of it, and some lie between.", "The hybrid's gaps of these glasses can miss those of real films by about 2 eV either way. Silica's is 9.9 eV against a measured 8.9 (Afanas'ev and Stesmans, 2000), and MgO's barriers on GaN are 2.3 eV for holes and 0.1 for electrons, against a measured 1.2 and 2.8 (Supardan and colleagues, 2019)."], "against_photoemission": "This very pair wasn't compared. In the check's Al₂Hf₂O₇ on 4H-SiC, the insulator's conduction edge over the channel's valence edge is 0.24 eV below one group's measured value, and the barrier for holes is 1.01 eV above one group's measured value. Nitrogen moves the valence edge, and this design may miss by another amount.", "quench_ps": 13.8, "partly_crystallised": false, "strongest_bragg_peak_of_the_cations": 0.295, "barriers_ev": {"electrons": 1.139, "holes": 1.838}, "r2scan_gap_at_one_k_point_ev": 2.802, "largest_force_left_ev_angstrom": 0.102, "structure_from_learned_potential": {"lattice_angstrom": [[9.228, 5.328, 0.0], [-9.228, 5.328, 0.0], [0.0, 0.0, 44.568]], "sites_fractional": [["Si", 0.9966, 0.5054, 0.6145], ["Si", 0.1658, 0.8335, 0.6143], ["Si", 0.004, 0.0072, 0.6144], ["Si", 0.1694, 0.3381, 0.6144], ["Si", 0.3338, 0.668, 0.6141], ["Si", 0.3345, 0.1705, 0.6162], ["Si", 0.5023, 0.5013, 0.6149], ["Si", 0.6704, 0.835, 0.6159], ["Si", 0.4988, 0.9981, 0.6164], ["Si", 0.6646, 0.3335, 0.6153], ["Si", 0.8293, 0.6679, 0.6145], ["Si", 0.8353, 0.1739, 0.6158], ["C", 0.1655, 0.6685, 0.6006], ["C", 0.3327, 0.0018, 0.6021], ["C", 0.1702, 0.1708, 0.6007], ["C", 0.3356, 0.5023, 0.6009], ["C", 0.5028, 0.8351, 0.6013], ["C", 0.4993, 0.3326, 0.601], ["C", 0.6664, 0.6685, 0.6005], ["C", 0.8359, 0.0059, 0.6018], ["C", 0.6657, 0.1668, 0.6021], ["C", 0.8295, 0.5013, 0.6006], ["C", 0.9996, 0.836, 0.6014], ["C", 0.001, 0.3392, 0.6012], ["Si", 0.1663, 0.6669, 0.5582], ["Si", 0.3332, 0.0005, 0.5588], ["Si", 0.1677, 0.1674, 0.5583], ["Si", 0.3339, 0.5004, 0.5584], ["Si", 0.5009, 0.8338, 0.5588], ["Si", 0.4996, 0.3328, 0.5586], ["Si", 0.6664, 0.6668, 0.5583], ["Si", 0.8336, 0.0012, 0.5588], ["Si", 0.6664, 0.1663, 0.559], ["Si", 0.8322, 0.5, 0.5583], ["Si", 0.9999, 0.8338, 0.5584], ["Si", 0.0, 0.3343, 0.5586], ["C", 0.1667, 0.5, 0.5444], ["C", 0.3333, 0.8333, 0.5444], ["C", 0.1667, 1.0, 0.5444], ["C", 0.3333, 0.3333, 0.5444], ["C", 0.5, 0.6667, 0.5444], ["C", 0.5, 0.1667, 0.5444], ["C", 0.6667, 0.5, 0.5444], ["C", 0.8333, 0.8333, 0.5444], ["C", 0.6667, 1.0, 0.5444], ["C", 0.8333, 0.3333, 0.5444], ["C", 0.0, 0.6667, 0.5444], ["C", 0.0, 0.1667, 0.5444], ["Si", 0.1667, 0.5, 0.5019], ["Si", 0.3333, 0.8333, 0.5019], ["Si", 0.1667, 1.0, 0.5019], ["Si", 0.3333, 0.3333, 0.5019], ["Si", 0.5, 0.6667, 0.5019], ["Si", 0.5, 0.1667, 0.5019], ["Si", 0.6667, 0.5, 0.5019], ["Si", 0.8333, 0.8333, 0.5019], ["Si", 0.6667, 1.0, 0.5019], ["Si", 0.8333, 0.3333, 0.5019], ["Si", 0.0, 0.6667, 0.5019], ["Si", 0.0, 0.1667, 0.5019], ["C", 0.1667, 0.6667, 0.4877], ["C", 0.3333, 0.0, 0.4877], ["C", 0.1667, 0.1667, 0.4877], ["C", 0.3333, 0.5, 0.4877], ["C", 0.5, 0.8333, 0.4877], ["C", 0.5, 0.3333, 0.4877], ["C", 0.6667, 0.6667, 0.4877], ["C", 0.8333, 0.0, 0.4877], ["C", 0.6667, 0.1667, 0.4877], ["C", 0.8333, 0.5, 0.4877], ["C", 0.0, 0.8333, 0.4877], ["C", 0.0, 0.3333, 0.4877], ["Si", 0.1667, 0.6667, 0.4454], ["Si", 0.3333, 0.0, 0.4454], ["Si", 0.1667, 0.1667, 0.4454], ["Si", 0.3333, 0.5, 0.4454], ["Si", 0.5, 0.8333, 0.4454], ["Si", 0.5, 0.3333, 0.4454], ["Si", 0.6667, 0.6667, 0.4454], ["Si", 0.8333, 0.0, 0.4454], ["Si", 0.6667, 0.1667, 0.4454], ["Si", 0.8333, 0.5, 0.4454], ["Si", 0.0, 0.8333, 0.4454], ["Si", 0.0, 0.3333, 0.4454], ["C", 1.0, 0.5, 0.4314], ["C", 0.1667, 0.8333, 0.4314], ["C", 0.0, 0.0, 0.4314], ["C", 0.1667, 0.3333, 0.4314], ["C", 0.3333, 0.6667, 0.4314], ["C", 0.3333, 0.1667, 0.4314], ["C", 0.5, 0.5, 0.4314], ["C", 0.6667, 0.8333, 0.4314], ["C", 0.5, 1.0, 0.4314], ["C", 0.6667, 0.3333, 0.4314], ["C", 0.8333, 0.6667, 0.4314], ["C", 0.8333, 0.1667, 0.4314], ["Si", 1.0, 0.5, 0.3889], ["Si", 0.1667, 0.8333, 0.3889], ["Si", 0.0, 0.0, 0.3889], ["Si", 0.1667, 0.3333, 0.3889], ["Si", 0.3333, 0.6667, 0.3889], ["Si", 0.3333, 0.1667, 0.3889], ["Si", 0.5, 0.5, 0.3889], ["Si", 0.6667, 0.8333, 0.3889], ["Si", 0.5, 1.0, 0.3889], ["Si", 0.6667, 0.3333, 0.3889], ["Si", 0.8333, 0.6667, 0.3889], ["Si", 0.8333, 0.1667, 0.3889], ["C", 0.1667, 0.6667, 0.3748], ["C", 0.3333, 0.0, 0.3748], ["C", 0.1667, 0.1667, 0.3748], ["C", 0.3333, 0.5, 0.3748], ["C", 0.5, 0.8333, 0.3748], ["C", 0.5, 0.3333, 0.3748], ["C", 0.6667, 0.6667, 0.3748], ["C", 0.8333, 0.0, 0.3748], ["C", 0.6667, 0.1667, 0.3748], ["C", 0.8333, 0.5, 0.3748], ["C", 0.0, 0.8333, 0.3748], ["C", 0.0, 0.3333, 0.3748], ["H", 0.1667, 0.6667, 0.3507], ["H", 0.3333, 0.0, 0.3507], ["H", 0.1667, 0.1667, 0.3507], ["H", 0.3333, 0.5, 0.3507], ["H", 0.5, 0.8333, 0.3507], ["H", 0.5, 0.3333, 0.3507], ["H", 0.6667, 0.6667, 0.3507], ["H", 0.8333, 0.0, 0.3507], ["H", 0.6667, 0.1667, 0.3507], ["H", 0.8333, 0.5, 0.3507], ["H", 0.0, 0.8333, 0.3507], ["H", 0.0, 0.3333, 0.3507], ["Si", 0.9998, 0.506, 0.9997], ["Si", 0.1692, 0.8374, 0.999], ["Si", 0.003, 0.0056, 0.9978], ["Si", 0.1706, 0.3391, 0.9985], ["Si", 0.3347, 0.67, 0.9996], ["Si", 0.3326, 0.1684, 0.9993], ["Si", 0.4987, 0.5048, 0.001], ["Si", 0.67, 0.8419, 0.0007], ["Si", 0.5017, 0.0045, 0.9995], ["Si", 0.6673, 0.339, 0.0002], ["Si", 0.8352, 0.6709, 0.0023], ["Si", 0.8354, 0.1714, 0.0011], ["C", 0.1676, 0.6709, 0.0133], ["C", 0.3339, 0.0018, 0.0138], ["C", 0.1672, 0.1707, 0.0131], ["C", 0.3341, 0.5039, 0.0148], ["C", 0.5019, 0.8379, 0.0136], ["C", 0.4991, 0.3371, 0.0134], ["C", 0.6676, 0.6717, 0.0141], ["C", 0.8367, 0.0042, 0.0142], ["C", 0.6668, 0.1706, 0.0141], ["C", 0.8343, 0.5042, 0.0151], ["C", 0.0033, 0.8382, 0.0134], ["C", 0.0031, 0.3397, 0.0131], ["Si", 0.1667, 0.6674, 0.0562], ["Si", 0.3332, 0.9999, 0.0563], ["Si", 0.1665, 0.1673, 0.0558], ["Si", 0.3331, 0.5002, 0.0567], ["Si", 0.5003, 0.8342, 0.0563], ["Si", 0.4993, 0.3337, 0.0563], ["Si", 0.6665, 0.6675, 0.0569], ["Si", 0.8342, 0.0007, 0.0565], ["Si", 0.6663, 0.1671, 0.0565], ["Si", 0.8337, 0.5005, 0.057], ["Si", 0.0013, 0.8347, 0.0563], ["Si", 0.001, 0.3347, 0.0561], ["C", 0.1667, 0.5, 0.0705], ["C", 0.3333, 0.8333, 0.0705], ["C", 0.1667, 1.0, 0.0705], ["C", 0.3333, 0.3333, 0.0705], ["C", 0.5, 0.6667, 0.0705], ["C", 0.5, 0.1667, 0.0705], ["C", 0.6667, 0.5, 0.0705], ["C", 0.8333, 0.8333, 0.0705], ["C", 0.6667, 1.0, 0.0705], ["C", 0.8333, 0.3333, 0.0705], ["C", 0.0, 0.6667, 0.0705], ["C", 0.0, 0.1667, 0.0705], ["Si", 0.1667, 0.5, 0.113], ["Si", 0.3333, 0.8333, 0.113], ["Si", 0.1667, 1.0, 0.113], ["Si", 0.3333, 0.3333, 0.113], ["Si", 0.5, 0.6667, 0.113], ["Si", 0.5, 0.1667, 0.113], ["Si", 0.6667, 0.5, 0.113], ["Si", 0.8333, 0.8333, 0.113], ["Si", 0.6667, 1.0, 0.113], ["Si", 0.8333, 0.3333, 0.113], ["Si", 0.0, 0.6667, 0.113], ["Si", 0.0, 0.1667, 0.113], ["C", 0.1667, 0.6667, 0.1271], ["C", 0.3333, 0.0, 0.1271], ["C", 0.1667, 0.1667, 0.1271], ["C", 0.3333, 0.5, 0.1271], ["C", 0.5, 0.8333, 0.1271], ["C", 0.5, 0.3333, 0.1271], ["C", 0.6667, 0.6667, 0.1271], ["C", 0.8333, 0.0, 0.1271], ["C", 0.6667, 0.1667, 0.1271], ["C", 0.8333, 0.5, 0.1271], ["C", 0.0, 0.8333, 0.1271], ["C", 0.0, 0.3333, 0.1271], ["Si", 0.1667, 0.6667, 0.1695], ["Si", 0.3333, 0.0, 0.1695], ["Si", 0.1667, 0.1667, 0.1695], ["Si", 0.3333, 0.5, 0.1695], ["Si", 0.5, 0.8333, 0.1695], ["Si", 0.5, 0.3333, 0.1695], ["Si", 0.6667, 0.6667, 0.1695], ["Si", 0.8333, 0.0, 0.1695], ["Si", 0.6667, 0.1667, 0.1695], ["Si", 0.8333, 0.5, 0.1695], ["Si", 0.0, 0.8333, 0.1695], ["Si", 0.0, 0.3333, 0.1695], ["C", 1.0, 0.5, 0.1835], ["C", 0.1667, 0.8333, 0.1835], ["C", 0.0, 0.0, 0.1835], ["C", 0.1667, 0.3333, 0.1835], ["C", 0.3333, 0.6667, 0.1835], ["C", 0.3333, 0.1667, 0.1835], ["C", 0.5, 0.5, 0.1835], ["C", 0.6667, 0.8333, 0.1835], ["C", 0.5, 1.0, 0.1835], ["C", 0.6667, 0.3333, 0.1835], ["C", 0.8333, 0.6667, 0.1835], ["C", 0.8333, 0.1667, 0.1835], ["Si", 1.0, 0.5, 0.226], ["Si", 0.1667, 0.8333, 0.226], ["Si", 0.0, 0.0, 0.226], ["Si", 0.1667, 0.3333, 0.226], ["Si", 0.3333, 0.6667, 0.226], ["Si", 0.3333, 0.1667, 0.226], ["Si", 0.5, 0.5, 0.226], ["Si", 0.6667, 0.8333, 0.226], ["Si", 0.5, 1.0, 0.226], ["Si", 0.6667, 0.3333, 0.226], ["Si", 0.8333, 0.6667, 0.226], ["Si", 0.8333, 0.1667, 0.226], ["C", 0.1667, 0.6667, 0.2401], ["C", 0.3333, 0.0, 0.2401], ["C", 0.1667, 0.1667, 0.2401], ["C", 0.3333, 0.5, 0.2401], ["C", 0.5, 0.8333, 0.2401], ["C", 0.5, 0.3333, 0.2401], ["C", 0.6667, 0.6667, 0.2401], ["C", 0.8333, 0.0, 0.2401], ["C", 0.6667, 0.1667, 0.2401], ["C", 0.8333, 0.5, 0.2401], ["C", 0.0, 0.8333, 0.2401], ["C", 0.0, 0.3333, 0.2401], ["H", 0.1667, 0.6667, 0.2641], ["H", 0.3333, 0.0, 0.2641], ["H", 0.1667, 0.1667, 0.2641], ["H", 0.3333, 0.5, 0.2641], ["H", 0.5, 0.8333, 0.2641], ["H", 0.5, 0.3333, 0.2641], ["H", 0.6667, 0.6667, 0.2641], ["H", 0.8333, 0.0, 0.2641], ["H", 0.6667, 0.1667, 0.2641], ["H", 0.8333, 0.5, 0.2641], ["H", 0.0, 0.8333, 0.2641], ["H", 0.0, 0.3333, 0.2641], ["Al", 0.4622, 0.3799, 0.7805], ["Hf", 0.7489, 0.5926, 0.742], ["Hf", 0.2023, 0.1376, 0.8153], ["O", 0.6387, 0.3587, 0.7676], ["Al", 0.6737, 0.6799, 0.9494], ["O", 0.6047, 0.1134, 0.8653], ["Hf", 0.5862, 0.928, 0.7871], ["Al", 0.3531, 0.0209, 0.9445], ["Al", 0.7616, 0.2213, 0.8383], ["O", 0.6766, 0.3357, 0.8291], ["O", 0.003, 0.0032, 0.9617], ["O", 0.5543, 0.5447, 0.7573], ["O", 0.8505, 0.1994, 0.6532], ["O", 0.7271, 0.8347, 0.8071], ["O", 0.5548, 0.5021, 0.8153], ["N", 0.8728, 0.0377, 0.9062], ["Hf", 0.8252, 0.369, 0.6837], ["O", 0.8982, 0.2893, 0.8662], ["O", 0.5409, 0.0611, 0.7564], ["O", 0.4948, 0.0022, 0.9623], ["O", 0.3613, 0.5461, 0.9075], ["O", 0.0016, 0.3492, 0.7027], ["O", 0.3336, 0.1716, 0.6548], ["O", 0.1694, 0.8396, 0.9604], ["Hf", 0.3395, 0.0171, 0.7505], ["O", 0.9833, 0.5811, 0.705], ["Al", 0.4618, 0.9512, 0.8832], ["O", 0.2072, 0.5306, 0.8205], ["Hf", 0.3495, 0.4676, 0.8349], ["O", 0.2815, 0.6355, 0.7101], ["O", 0.6636, 0.6699, 0.9104], ["O", 0.2714, 0.9192, 0.7063], ["O", 0.505, 0.532, 0.9633], ["Hf", 0.4952, 0.3626, 0.6848], ["Al", 0.8942, 0.0157, 0.8095], ["O", 0.9803, 0.8207, 0.9138], ["Al", 0.7653, 0.5919, 0.8932], ["O", 0.3512, 0.1652, 0.7796], ["Hf", 0.358, 0.8154, 0.6809], ["O", 0.6779, 0.3549, 0.9643], ["O", 0.3238, 0.6701, 0.6502], ["Al", 0.3308, 0.5138, 0.9452], ["N", 0.3705, 0.3009, 0.8544], ["Al", 0.0129, 0.7807, 0.787], ["O", 0.7208, 0.9559, 0.7503], ["O", 0.6781, 0.8412, 0.9626], ["O", 0.664, 0.3316, 0.6526], ["Al", 0.2602, 0.8625, 0.8362], ["O", 0.4326, 0.1891, 0.7188], ["O", 0.6315, 0.3957, 0.8874], ["Al", 0.5151, 0.694, 0.8931], ["Al", 0.5821, 0.4058, 0.8489], ["Al", 0.6669, 0.6859, 0.8305], ["N", 0.4083, 0.0755, 0.905], ["Al", 0.8229, 0.3937, 0.9408], ["O", 0.3979, 0.8884, 0.8072], ["Al", 0.6857, 0.0092, 0.715], ["O", 0.9841, 0.5187, 0.9626], ["O", 0.4034, 0.4505, 0.7075], ["N", 0.0365, 0.1574, 0.8358], ["N", 0.2859, 0.3545, 0.796], ["O", 0.318, 0.8098, 0.8667], ["Al", 0.6127, 0.2507, 0.7337], ["O", 0.7086, 0.184, 0.7108], ["Al", 0.2982, 0.1335, 0.8794], ["Al", 0.9876, 0.6855, 0.6728], ["O", 0.83, 0.677, 0.9645], ["Hf", 0.9299, 0.992, 0.7411], ["O", 0.5297, 0.8506, 0.705], ["Hf", 0.4735, 0.6437, 0.7264], ["O", 0.1771, 0.8265, 0.7639], ["O", 0.1543, 0.1302, 0.8999], ["O", 0.5121, 0.4908, 0.6508], ["Hf", 0.7199, 0.0315, 0.9315], ["O", 0.3346, 0.6612, 0.9636], ["N", 0.9928, 0.1319, 0.7744], ["O", 0.4352, 0.7258, 0.7673], ["O", 0.7486, 0.6175, 0.8546], ["O", 0.8327, 0.1683, 0.965], ["N", 0.1086, 0.4993, 0.7613], ["O", 0.8385, 0.0046, 0.6987], ["O", 0.8832, 0.3366, 0.8044], ["Hf", 0.2334, 0.6756, 0.7871], ["O", 0.3323, 0.1519, 0.9632], ["Hf", 0.0154, 0.199, 0.679], ["O", 0.4813, 0.9814, 0.6527], ["Al", 0.0079, 0.9934, 0.9221], ["O", 0.1567, 0.8238, 0.6531], ["O", 0.8727, 0.5488, 0.9171], ["Al", 0.7799, 0.4173, 0.7963], ["O", 0.1925, 0.3579, 0.9623], ["O", 0.6881, 0.7054, 0.7106], ["O", 0.019, 0.0227, 0.6517], ["O", 0.7358, 0.0658, 0.816], ["O", 0.9131, 0.8064, 0.7534], ["Al", 0.798, 0.8092, 0.6785], ["Al", 0.6003, 0.2221, 0.8955], ["O", 0.7342, 0.2295, 0.9194], ["Hf", 0.1734, 0.0075, 0.6827], ["O", 0.5498, 0.8724, 0.9042], ["Al", 0.1014, 0.5214, 0.7216], ["O", 0.9773, 0.5213, 0.6513], ["O", 0.1125, 0.1178, 0.7096], ["O", 0.8585, 0.5963, 0.7832], ["O", 0.0222, 0.9338, 0.8057], ["O", 0.2529, 0.0199, 0.846], ["O", 0.1645, 0.3287, 0.6509], ["N", 0.693, 0.4268, 0.7092], ["O", 0.9743, 0.8318, 0.6925], ["Al", 0.9914, 0.7066, 0.9403], ["O", 0.6898, 0.832, 0.6518], ["Hf", 0.0084, 0.1992, 0.8782], ["Hf", 0.0707, 0.3402, 0.7913], ["O", 0.5198, 0.667, 0.8536], ["O", 0.1105, 0.7329, 0.8154], ["O", 0.8342, 0.6758, 0.652]]}, "structure_after_r2scan": {"lattice_angstrom": [[9.228, 5.328, 0.0], [-9.228, 5.328, 0.0], [0.0, 0.0, 44.568]], "sites_fractional": [["Si", 0.9952, 0.5008, 0.6145], ["Si", 0.1634, 0.8287, 0.6142], ["Si", 0.0024, 0.0023, 0.6143], ["Si", 0.1671, 0.3331, 0.6146], ["Si", 0.332, 0.6632, 0.6141], ["Si", 0.3325, 0.1659, 0.6157], ["Si", 0.5009, 0.4972, 0.615], ["Si", 0.6689, 0.8303, 0.6159], ["Si", 0.4966, 0.9933, 0.6166], ["Si", 0.6631, 0.3293, 0.6149], ["Si", 0.8278, 0.6636, 0.6144], ["Si", 0.8333, 0.1688, 0.6156], ["C", 0.1642, 0.6646, 0.6005], ["C", 0.331, 0.9977, 0.6021], ["C", 0.1683, 0.1669, 0.6005], ["C", 0.3338, 0.4979, 0.601], ["C", 0.5013, 0.8311, 0.6014], ["C", 0.4978, 0.3291, 0.6009], ["C", 0.6649, 0.6644, 0.6003], ["C", 0.8343, 0.0016, 0.6017], ["C", 0.6639, 0.1625, 0.602], ["C", 0.8285, 0.4976, 0.6004], ["C", 0.998, 0.8318, 0.6012], ["C", 0.9996, 0.3351, 0.6013], ["Si", 0.166, 0.6662, 0.5582], ["Si", 0.3329, 0.9997, 0.5589], ["Si", 0.1674, 0.1668, 0.5584], ["Si", 0.3336, 0.4996, 0.5586], ["Si", 0.5008, 0.8331, 0.5589], ["Si", 0.4993, 0.3322, 0.5585], ["Si", 0.6661, 0.6661, 0.5584], ["Si", 0.8333, 0.0005, 0.5589], ["Si", 0.666, 0.1654, 0.559], ["Si", 0.832, 0.4994, 0.5583], ["Si", 0.9995, 0.8331, 0.5584], ["Si", 0.9999, 0.3338, 0.5587], ["C", 0.1667, 0.5, 0.5444], ["C", 0.3333, 0.8333, 0.5444], ["C", 0.1667, 1.0, 0.5444], ["C", 0.3333, 0.3333, 0.5444], ["C", 0.5, 0.6667, 0.5444], ["C", 0.5, 0.1667, 0.5444], ["C", 0.6667, 0.5, 0.5444], ["C", 0.8333, 0.8333, 0.5444], ["C", 0.6667, 1.0, 0.5444], ["C", 0.8333, 0.3333, 0.5444], ["C", 0.0, 0.6667, 0.5444], ["C", 0.0, 0.1667, 0.5444], ["Si", 0.1667, 0.5, 0.5019], ["Si", 0.3333, 0.8333, 0.5019], ["Si", 0.1667, 1.0, 0.5019], ["Si", 0.3333, 0.3333, 0.5019], ["Si", 0.5, 0.6667, 0.5019], ["Si", 0.5, 0.1667, 0.5019], ["Si", 0.6667, 0.5, 0.5019], ["Si", 0.8333, 0.8333, 0.5019], ["Si", 0.6667, 1.0, 0.5019], ["Si", 0.8333, 0.3333, 0.5019], ["Si", 0.0, 0.6667, 0.5019], ["Si", 0.0, 0.1667, 0.5019], ["C", 0.1667, 0.6667, 0.4877], ["C", 0.3333, 0.0, 0.4877], ["C", 0.1667, 0.1667, 0.4877], ["C", 0.3333, 0.5, 0.4877], ["C", 0.5, 0.8333, 0.4877], ["C", 0.5, 0.3333, 0.4877], ["C", 0.6667, 0.6667, 0.4877], ["C", 0.8333, 0.0, 0.4877], ["C", 0.6667, 0.1667, 0.4877], ["C", 0.8333, 0.5, 0.4877], ["C", 0.0, 0.8333, 0.4877], ["C", 0.0, 0.3333, 0.4877], ["Si", 0.1667, 0.6667, 0.4454], ["Si", 0.3333, 0.0, 0.4454], ["Si", 0.1667, 0.1667, 0.4454], ["Si", 0.3333, 0.5, 0.4454], ["Si", 0.5, 0.8333, 0.4454], ["Si", 0.5, 0.3333, 0.4454], ["Si", 0.6667, 0.6667, 0.4454], ["Si", 0.8333, 0.0, 0.4454], ["Si", 0.6667, 0.1667, 0.4454], ["Si", 0.8333, 0.5, 0.4454], ["Si", 0.0, 0.8333, 0.4454], ["Si", 0.0, 0.3333, 0.4454], ["C", 1.0, 0.5, 0.4314], ["C", 0.1667, 0.8333, 0.4314], ["C", 0.0, 0.0, 0.4314], ["C", 0.1667, 0.3333, 0.4314], ["C", 0.3333, 0.6667, 0.4314], ["C", 0.3333, 0.1667, 0.4314], ["C", 0.5, 0.5, 0.4314], ["C", 0.6667, 0.8333, 0.4314], ["C", 0.5, 1.0, 0.4314], ["C", 0.6667, 0.3333, 0.4314], ["C", 0.8333, 0.6667, 0.4314], ["C", 0.8333, 0.1667, 0.4314], ["Si", 1.0, 0.5, 0.3889], ["Si", 0.1667, 0.8333, 0.3889], ["Si", 0.0, 0.0, 0.3889], ["Si", 0.1667, 0.3333, 0.3889], ["Si", 0.3333, 0.6667, 0.3889], ["Si", 0.3333, 0.1667, 0.3889], ["Si", 0.5, 0.5, 0.3889], ["Si", 0.6667, 0.8333, 0.3889], ["Si", 0.5, 1.0, 0.3889], ["Si", 0.6667, 0.3333, 0.3889], ["Si", 0.8333, 0.6667, 0.3889], ["Si", 0.8333, 0.1667, 0.3889], ["C", 0.1667, 0.6667, 0.3748], ["C", 0.3333, 0.0, 0.3748], ["C", 0.1667, 0.1667, 0.3748], ["C", 0.3333, 0.5, 0.3748], ["C", 0.5, 0.8333, 0.3748], ["C", 0.5, 0.3333, 0.3748], ["C", 0.6667, 0.6667, 0.3748], ["C", 0.8333, 0.0, 0.3748], ["C", 0.6667, 0.1667, 0.3748], ["C", 0.8333, 0.5, 0.3748], ["C", 0.0, 0.8333, 0.3748], ["C", 0.0, 0.3333, 0.3748], ["H", 0.1667, 0.6667, 0.3507], ["H", 0.3333, 0.0, 0.3507], ["H", 0.1667, 0.1667, 0.3507], ["H", 0.3333, 0.5, 0.3507], ["H", 0.5, 0.8333, 0.3507], ["H", 0.5, 0.3333, 0.3507], ["H", 0.6667, 0.6667, 0.3507], ["H", 0.8333, 0.0, 0.3507], ["H", 0.6667, 0.1667, 0.3507], ["H", 0.8333, 0.5, 0.3507], ["H", 0.0, 0.8333, 0.3507], ["H", 0.0, 0.3333, 0.3507], ["Si", 0.9993, 0.5031, 0.9997], ["Si", 0.1685, 0.8338, 0.9993], ["Si", 0.0022, 0.0025, 0.9979], ["Si", 0.1697, 0.3355, 0.9987], ["Si", 0.3339, 0.6667, 0.9994], ["Si", 0.3321, 0.1644, 0.9989], ["Si", 0.4982, 0.5014, 0.0012], ["Si", 0.6691, 0.8378, 0.0006], ["Si", 0.5009, 0.0009, 0.9996], ["Si", 0.6665, 0.3353, 0.0003], ["Si", 0.8345, 0.6677, 0.0023], ["Si", 0.8345, 0.1688, 0.0006], ["C", 0.1672, 0.6676, 0.0133], ["C", 0.3336, 0.999, 0.014], ["C", 0.1671, 0.1677, 0.013], ["C", 0.3337, 0.5011, 0.0148], ["C", 0.5013, 0.8346, 0.0135], ["C", 0.4984, 0.3339, 0.0133], ["C", 0.6672, 0.6688, 0.0141], ["C", 0.8357, 0.0018, 0.0138], ["C", 0.6663, 0.1676, 0.0141], ["C", 0.8337, 0.5014, 0.015], ["C", 0.0024, 0.8354, 0.0134], ["C", 0.0021, 0.3367, 0.013], ["Si", 0.1666, 0.6667, 0.0561], ["Si", 0.3331, 0.9994, 0.0562], ["Si", 0.1666, 0.1668, 0.0557], ["Si", 0.333, 0.4997, 0.0566], ["Si", 0.5002, 0.8336, 0.0562], ["Si", 0.499, 0.333, 0.0561], ["Si", 0.6665, 0.667, 0.0568], ["Si", 0.8339, 0.0003, 0.0563], ["Si", 0.6662, 0.1665, 0.0563], ["Si", 0.8336, 0.5, 0.0569], ["Si", 0.0011, 0.8342, 0.0562], ["Si", 0.0007, 0.3342, 0.0559], ["C", 0.1667, 0.5, 0.0705], ["C", 0.3333, 0.8333, 0.0705], ["C", 0.1667, 1.0, 0.0705], ["C", 0.3333, 0.3333, 0.0705], ["C", 0.5, 0.6667, 0.0705], ["C", 0.5, 0.1667, 0.0705], ["C", 0.6667, 0.5, 0.0705], ["C", 0.8333, 0.8333, 0.0705], ["C", 0.6667, 1.0, 0.0705], ["C", 0.8333, 0.3333, 0.0705], ["C", 0.0, 0.6667, 0.0705], ["C", 0.0, 0.1667, 0.0705], ["Si", 0.1667, 0.5, 0.113], ["Si", 0.3333, 0.8333, 0.113], ["Si", 0.1667, 1.0, 0.113], ["Si", 0.3333, 0.3333, 0.113], ["Si", 0.5, 0.6667, 0.113], ["Si", 0.5, 0.1667, 0.113], ["Si", 0.6667, 0.5, 0.113], ["Si", 0.8333, 0.8333, 0.113], ["Si", 0.6667, 1.0, 0.113], ["Si", 0.8333, 0.3333, 0.113], ["Si", 0.0, 0.6667, 0.113], ["Si", 0.0, 0.1667, 0.113], ["C", 0.1667, 0.6667, 0.1271], ["C", 0.3333, 0.0, 0.1271], ["C", 0.1667, 0.1667, 0.1271], ["C", 0.3333, 0.5, 0.1271], ["C", 0.5, 0.8333, 0.1271], ["C", 0.5, 0.3333, 0.1271], ["C", 0.6667, 0.6667, 0.1271], ["C", 0.8333, 0.0, 0.1271], ["C", 0.6667, 0.1667, 0.1271], ["C", 0.8333, 0.5, 0.1271], ["C", 0.0, 0.8333, 0.1271], ["C", 0.0, 0.3333, 0.1271], ["Si", 0.1667, 0.6667, 0.1695], ["Si", 0.3333, 0.0, 0.1695], ["Si", 0.1667, 0.1667, 0.1695], ["Si", 0.3333, 0.5, 0.1695], ["Si", 0.5, 0.8333, 0.1695], ["Si", 0.5, 0.3333, 0.1695], ["Si", 0.6667, 0.6667, 0.1695], ["Si", 0.8333, 0.0, 0.1695], ["Si", 0.6667, 0.1667, 0.1695], ["Si", 0.8333, 0.5, 0.1695], ["Si", 0.0, 0.8333, 0.1695], ["Si", 0.0, 0.3333, 0.1695], ["C", 1.0, 0.5, 0.1835], ["C", 0.1667, 0.8333, 0.1835], ["C", 0.0, 0.0, 0.1835], ["C", 0.1667, 0.3333, 0.1835], ["C", 0.3333, 0.6667, 0.1835], ["C", 0.3333, 0.1667, 0.1835], ["C", 0.5, 0.5, 0.1835], ["C", 0.6667, 0.8333, 0.1835], ["C", 0.5, 1.0, 0.1835], ["C", 0.6667, 0.3333, 0.1835], ["C", 0.8333, 0.6667, 0.1835], ["C", 0.8333, 0.1667, 0.1835], ["Si", 1.0, 0.5, 0.226], ["Si", 0.1667, 0.8333, 0.226], ["Si", 0.0, 0.0, 0.226], ["Si", 0.1667, 0.3333, 0.226], ["Si", 0.3333, 0.6667, 0.226], ["Si", 0.3333, 0.1667, 0.226], ["Si", 0.5, 0.5, 0.226], ["Si", 0.6667, 0.8333, 0.226], ["Si", 0.5, 1.0, 0.226], ["Si", 0.6667, 0.3333, 0.226], ["Si", 0.8333, 0.6667, 0.226], ["Si", 0.8333, 0.1667, 0.226], ["C", 0.1667, 0.6667, 0.2401], ["C", 0.3333, 0.0, 0.2401], ["C", 0.1667, 0.1667, 0.2401], ["C", 0.3333, 0.5, 0.2401], ["C", 0.5, 0.8333, 0.2401], ["C", 0.5, 0.3333, 0.2401], ["C", 0.6667, 0.6667, 0.2401], ["C", 0.8333, 0.0, 0.2401], ["C", 0.6667, 0.1667, 0.2401], ["C", 0.8333, 0.5, 0.2401], ["C", 0.0, 0.8333, 0.2401], ["C", 0.0, 0.3333, 0.2401], ["H", 0.1667, 0.6667, 0.2641], ["H", 0.3333, 0.0, 0.2641], ["H", 0.1667, 0.1667, 0.2641], ["H", 0.3333, 0.5, 0.2641], ["H", 0.5, 0.8333, 0.2641], ["H", 0.5, 0.3333, 0.2641], ["H", 0.6667, 0.6667, 0.2641], ["H", 0.8333, 0.0, 0.2641], ["H", 0.6667, 0.1667, 0.2641], ["H", 0.8333, 0.5, 0.2641], ["H", 0.0, 0.8333, 0.2641], ["H", 0.0, 0.3333, 0.2641], ["Al", 0.4544, 0.3565, 0.7794], ["Hf", 0.742, 0.5718, 0.7419], ["Hf", 0.2, 0.1145, 0.8158], ["O", 0.6305, 0.3364, 0.7669], ["Al", 0.673, 0.6723, 0.949], ["O", 0.5951, 0.0911, 0.8652], ["Hf", 0.5796, 0.9061, 0.7867], ["Al", 0.3457, 0.006, 0.9451], ["Al", 0.7519, 0.1955, 0.8379], ["O", 0.667, 0.3095, 0.8281], ["O", 0.0006, 0.9995, 0.9619], ["O", 0.545, 0.5215, 0.7564], ["O", 0.8468, 0.1891, 0.653], ["O", 0.7244, 0.8111, 0.807], ["O", 0.5477, 0.4788, 0.8143], ["N", 0.8693, 0.0219, 0.9063], ["Hf", 0.8201, 0.3561, 0.6832], ["O", 0.8892, 0.2631, 0.8656], ["O", 0.5313, 0.0354, 0.7551], ["O", 0.4926, 0.9945, 0.9625], ["O", 0.3579, 0.5329, 0.9077], ["O", 0.9961, 0.3373, 0.7023], ["O", 0.3306, 0.1637, 0.6542], ["O", 0.1699, 0.8324, 0.961], ["Hf", 0.3313, 0.9945, 0.7499], ["O", 0.9761, 0.5687, 0.705], ["Al", 0.4541, 0.9286, 0.8833], ["O", 0.2005, 0.5058, 0.8198], ["Hf", 0.3443, 0.4453, 0.8336], ["O", 0.2763, 0.6237, 0.7102], ["O", 0.6591, 0.6521, 0.9099], ["O", 0.2622, 0.9015, 0.7059], ["O", 0.5042, 0.5273, 0.9633], ["Hf", 0.4909, 0.3503, 0.6839], ["Al", 0.8904, 0.99, 0.8085], ["O", 0.9893, 0.8126, 0.9151], ["Al", 0.7478, 0.5603, 0.8929], ["O", 0.3454, 0.1418, 0.7794], ["Hf", 0.3558, 0.8043, 0.6808], ["O", 0.6761, 0.3469, 0.9643], ["O", 0.3208, 0.6606, 0.6501], ["Al", 0.3297, 0.5072, 0.9456], ["N", 0.3606, 0.2748, 0.8531], ["Al", 0.0083, 0.7575, 0.7864], ["O", 0.7133, 0.9323, 0.7498], ["O", 0.6776, 0.8345, 0.9623], ["O", 0.6611, 0.3243, 0.652], ["Al", 0.2541, 0.8372, 0.8362], ["O", 0.4227, 0.1706, 0.718], ["O", 0.6157, 0.3691, 0.8869], ["Al", 0.5106, 0.6769, 0.8924], ["Al", 0.5737, 0.3809, 0.8479], ["Al", 0.6619, 0.6615, 0.8301], ["N", 0.3992, 0.0522, 0.905], ["Al", 0.8183, 0.376, 0.9411], ["O", 0.3911, 0.8655, 0.8069], ["Al", 0.6798, 0.9932, 0.7153], ["O", 0.9819, 0.5145, 0.9622], ["O", 0.3966, 0.4356, 0.7065], ["N", 0.0285, 0.1313, 0.835], ["N", 0.2788, 0.3308, 0.7951], ["O", 0.316, 0.7849, 0.8662], ["Al", 0.6035, 0.232, 0.7325], ["O", 0.7023, 0.1677, 0.7103], ["Al", 0.2906, 0.11, 0.8794], ["Al", 0.9837, 0.6764, 0.673], ["O", 0.8279, 0.6703, 0.9645], ["Hf", 0.9227, 0.9684, 0.7398], ["O", 0.5262, 0.8344, 0.7043], ["Hf", 0.4682, 0.6271, 0.726], ["O", 0.172, 0.8017, 0.7631], ["O", 0.1502, 0.1141, 0.8995], ["O", 0.5115, 0.485, 0.6509], ["Hf", 0.7174, 0.0184, 0.9317], ["O", 0.3336, 0.6555, 0.9634], ["N", 0.9813, 0.1064, 0.7732], ["O", 0.43, 0.7019, 0.7675], ["O", 0.7386, 0.5884, 0.8543], ["O", 0.8317, 0.1689, 0.9642], ["N", 0.1029, 0.4771, 0.7607], ["O", 0.8325, 0.9905, 0.6982], ["O", 0.8757, 0.3115, 0.8039], ["Hf", 0.228, 0.6525, 0.7869], ["O", 0.3316, 0.1437, 0.963], ["Hf", 0.0106, 0.1871, 0.679], ["O", 0.477, 0.9728, 0.6529], ["Al", 0.0073, 0.9806, 0.9228], ["O", 0.1514, 0.8161, 0.6527], ["O", 0.8623, 0.5308, 0.917], ["Al", 0.7727, 0.3925, 0.7956], ["O", 0.1904, 0.3527, 0.9625], ["O", 0.6842, 0.6893, 0.7104], ["O", 0.0184, 0.0152, 0.6515], ["O", 0.7265, 0.0408, 0.8157], ["O", 0.9083, 0.7847, 0.7531], ["Al", 0.7924, 0.7972, 0.6784], ["Al", 0.5903, 0.1988, 0.8956], ["O", 0.7278, 0.2141, 0.919], ["Hf", 0.1726, 0.9992, 0.6825], ["O", 0.5491, 0.8561, 0.904], ["Al", 0.0958, 0.5088, 0.7212], ["O", 0.9744, 0.5138, 0.6513], ["O", 0.108, 0.1054, 0.7094], ["O", 0.8528, 0.5722, 0.7826], ["O", 0.0213, 0.9123, 0.8049], ["O", 0.2454, 0.9934, 0.8465], ["O", 0.1591, 0.3192, 0.651], ["N", 0.6852, 0.4086, 0.7089], ["O", 0.971, 0.8241, 0.6925], ["Al", 0.9857, 0.6884, 0.9407], ["O", 0.6876, 0.8244, 0.6517], ["Hf", 0.0045, 0.179, 0.8773], ["Hf", 0.0628, 0.3147, 0.79], ["O", 0.5149, 0.6437, 0.853], ["O", 0.1051, 0.7098, 0.815], ["O", 0.8317, 0.6684, 0.6519]]}, "definitions": "The barrier for holes is the channel's valence edge less the insulator's, and that for electrons is the insulator's conduction edge less the channel's. By our own rule, the glass's valence edge passes over one filled level for every 20 anions, which in oxides usually puts it 0.2 to 0.7 eV under the highest, and with nitrogen can put it further. Its conduction edge passes over up to as many empty levels that are spread over fewer than ten atoms.", "run_times": ["r²SCAN and HSE06 on the channel's crystal (8 atoms): 8 s on 16 vCPUs (Intel Xeon).", "melt, quench and vibrations of the glass with PET-MAD, 6 runs (118 atoms): 2,426 to 2,753 s each on 4 vCPUs (AMD EPYC).", "r²SCAN relaxation of the glass in the DFT code, 6 runs (118 atoms): 127 to 663 s each on 16 vCPUs (AMD EPYC, Intel Xeon).", "levels of the glass in the DFT code, once with HSE06 and twice with dielectric-dependent PBE0, 6 runs (118 atoms): 351 to 636 s each on 16 vCPUs (AMD EPYC, Intel Xeon).", "melt and quench of the insulator on the channel with PET-MAD, 10 runs (284 atoms): 878 to 2,027 s each on 16 vCPUs (AMD EPYC, Intel Xeon).", "r²SCAN relaxation of the stack in the DFT code, 10 runs (380 atoms): 196 to 618 s each on 16 vCPUs (AMD EPYC, Intel Xeon)."]}